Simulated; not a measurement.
{"formula": "SrCoTaO5", "space_group": "C2/c", "property": "magnetic ordering temperature, exchange couplings and magnons", "method": {"name": "r²SCAN+U (U = 2.3 eV on Co) fit to collinear orders' energies, with a classical Monte Carlo", "program": "The DFT code and UppASD 6.0.2", "known_error": "On oxides and fluorides with a U it was mostly too low, and came within a quarter of the measured ordering temperature for 7 of 9 in our first test but only 1 of 11 in a second, where it gave 0.1 to 2 times the measured one, and it was far too high for a ferromagnetic iodide."}, "notes": ["The couplings are from the energies of collinear orders, with the relaxed crystal held. 19 runs were made, in cells of up to 32 atoms. The k-meshes have 24 to 45 points.", "The magnons are from linear spin-wave theory without anisotropy.", "The Curie–Weiss temperature is much rougher than an ordering temperature, and can have the wrong sign where couplings compete.", "A coupling's neighbours are the number of such pairs that an atom of its first site has, on average.", "With the same couplings, quantum spins S would have mean-field and Curie–Weiss temperatures (S + 1)/S times as large as these classical ones.", "With a U the couplings and magnons may still be too strong. Classical spins order too low, which can hide that in the temperature.", "The values leave out spin–orbit coupling.", "The remaining notes are on the crystal's structure and ground state.", "In our tests on oxides, the gap in r²SCAN with a U missed measured ones by 0.5 eV on average, and was about as often too wide as too narrow.", "r²SCAN+U can choose the wrong magnetic order, or give one to a crystal that really has none."], "structure": {"cell": {"a": 6.72, "b": 9.374, "c": 7.455, "beta": 112.1}, "sites": [["Sr", "4e", 0, 0.3294, 0.25], ["Co", "4e", 0, 0.6808, 0.25], ["Ta", "4a", 0, 0, 0], ["O", "4e", 0, 0.0636, 0.25], ["O", "8f", 0.09, 0.1974, 0.5977], ["O", "8f", 0.1918, 0.4459, 0.9189]], "relaxed_in": "r²SCAN+U (U = 2.3 eV on Co)", "starting_structure": "a calculated one from the Alexandria database"}, "values": {"neel_temperature_K": 48, "mean_field_temperature_K": 71, "curie_weiss_temperature_K": -79, "model_keeps_the_order": true, "magnon_bandwidth_meV": 9.2, "fastest_magnon_speed_km_per_s": 5.0, "slowest_magnon_speed_km_per_s": 2.3, "mean_spins_with_what_they_induce_μB": {"Co": 4.0}, "chief_couplings": [{"pair": "Co–Co", "distance_Å": 4.18, "neighbours": 2, "spins": "parallel", "J_meV": -0.16}, {"pair": "Co–Co", "distance_Å": 5.04, "neighbours": 2, "spins": "opposed", "J_meV": -0.34}, {"pair": "Co–Co", "distance_Å": 5.77, "neighbours": 4, "spins": "opposed", "J_meV": -1.99}, {"pair": "Co–Co", "distance_Å": 6.02, "neighbours": 2, "spins": "parallel", "J_meV": -0.14}, {"pair": "Co–Co", "distance_Å": 6.72, "neighbours": 2, "spins": "parallel", "J_meV": -0.05}, {"pair": "Co–Co", "distance_Å": 7.05, "neighbours": 2, "spins": "opposed", "J_meV": -5.22}, {"pair": "Co–Co", "distance_Å": 7.46, "neighbours": 2, "spins": "parallel", "J_meV": -0.05}, {"pair": "Co–Co", "distance_Å": 7.94, "neighbours": 2, "spins": "parallel", "J_meV": -0.17}, {"pair": "Co–Co", "distance_Å": 8.37, "neighbours": 4, "spins": "opposed", "J_meV": -0.08}]}, "ground_state": {"method": "r²SCAN+U", "program": "dft", "energy_above_hull_meV_per_atom": 70, "magnetic_order": "antiferromagnetic"}, "notes_on_the_results": {"notes": ["They are fitted to E = −Σ J e·e over pairs of unit vectors, so a positive J favours parallel spins. There are 9 couplings, out to 8.4 Å, which take in those of longer bonds. The fit has no separate term for one bond within that reach, at 7.19 Å, so its coupling is either missing or taken in by others. The fit misses the energies by 0.02 meV per spin, where those energies span 19 meV per spin.", "All of one atom's couplings add up to: Co +18.3 meV. In such a sum each counts as positive where it favours this order. In the model, parallel spins lie 19 meV per spin above this order, with the structure held.", "In the model this order is stable against every small turn, so no spiral, canting or other order lies lower."]}, "run_times": {"this_property": ["r²SCAN+U single point, 17 runs (32 atoms, 24 k-points, spin-polarised): 13 to 33 s each on 16 vCPUs (AMD EPYC), summing to 5.5 min.", "r²SCAN+U single point, 2 runs (16 atoms, 45 k-points, spin-polarised): 23 to 34 s each on 4 vCPUs (AMD EPYC).", "UppASD, classical Heisenberg Monte Carlo temperature scan with the model's ground state and spin waves (4 spins and 44 couplings per cell, supercells of some thousands of spins): 29 s on 16 vCPUs (AMD EPYC).", "Together these used 1.7 vCPU-hours."]}}